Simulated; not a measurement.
{"formula": "CuSO4", "space_group": "Pnma", "property": "lattice thermal conductivity", "of": {"temperature_K": 300}, "method": {"name": "the phonons' Boltzmann equation with three-phonon, four-phonon and isotope scattering but none by spins, and wave-like tunnelling between branches, on forces from r²SCAN", "program": "The DFT code, phono3py 4.13 and FourPhonon 1.3, with our own scripts for the force constants", "known_error": "In our test of r²SCAN near 300 K on 44 crystals that are bonded in three dimensions, it lay typically 13% above single crystals' measured values and 50% above polycrystals', and one in ten was off by a factor of 2. None of those was a metal or a magnet, or held hydrogen."}, "notes": ["The conductivity is a mean over directions, for the perfect lattice as it is at 0 K, whether or not that survives to this temperature.", "The force constants were fitted to the forces in 58 randomly displaced supercells, with Born charges found by perturbation theory with PBEsol+U, on the crystal as relaxed in that, with a U of 7 eV on Cu.", "The forces are those of the antiferromagnetic state that was calculated, at 0 K. Heat that the spins carry is left out, and so is their scattering of phonons. That scattering would lower the lattice's part, above all where the spins are disordered. In our test at 300 K, MnF₂, MnO and MnTe, and NiO and Fe₂O₃ with a U, came out at 0.7 to 1.4 times their measured conductivities, but Cr₂O₃ at 3.4 times.", "The strongest bonds set the cubic forces' share, which says little of a loosely held atom.", "The carriers' medians are weighted by the heat that each mode carries, and that of the free path needn't be the product of the other two. These medians follow whichever modes still carry the heat, so more scattering can raise them.", "Branches are counted from the lowest at each wavevector.", "The phonons' mesh has 315 wavevectors, and a listed mode's share of the heat is that of all its equivalent wavevectors together. The modes nearest Γ also stand for the longer waves that the mesh misses, so their shares, and those of the lowest frequencies, depend on the mesh. The four-phonon rates are sampled at random, so the lifetime and share of a mode that is scattered mostly that way can be far off.", "Tunnelling between branches is in the conductivity, and is left out of the shares of the heat and of the medians.", "The grains' walls are taken to scatter every phonon. The values by axis within one grain have the bulk crystal's tunnelling.", "An element's sites are numbered in the order in which the structure lists them.", "The heat capacity and the diffusivity too are the vibrations' alone.", "Wavevectors q are in the reciprocal axes of the conventional cell.", "The remaining notes are on the crystal's structure and ground state.", "r²SCAN can choose the wrong magnetic order, or give one to a crystal that really has none."], "caution": "The crystal's structure or ground state is in some doubt; see the notes after the results.", "structure": {"cell": {"a": 8.386, "b": 6.665, "c": 4.877}, "sites": [["Cu", "4a", 0, 0, 0], ["S", "4c", 0.1837, 0.25, 0.4471], ["O", "4c", 0.1305, 0.25, 0.7305], ["O", "4c", 0.3661, 0.25, 0.4333], ["O", "8d", 0.1334, 0.0652, 0.3059]], "relaxed_in": "r²SCAN", "starting_structure": "a measured one from the Crystallography Open Database"}, "values": {"conductivity_W_per_m_K": 2.5, "conductivity_by_axis_W_per_m_K": {"a": 2.9, "b": 2.5, "c": 2.1}, "isotopically_pure_conductivity_W_per_m_K": 2.5, "conductivity_in_100_nm_grains_W_per_m_K": 2.1, "conductivity_by_axis_within_one_100_nm_grain_W_per_m_K": {"a": 2.4, "b": 2.2, "c": 1.6}, "frequency_below_which_heat_is_carried_in_100_nm_grains_cm-1": {"50%": 71, "90%": 226}, "percent_of_heat_by_the_lowest_three_branches_in_100_nm_grains": 55, "lattice_thermal_diffusivity_mm2_per_s": 1.0, "isochoric_heat_capacity_MJ_per_m3_K": 2.4, "heat_carriers": {"median_free_path_nm": 12, "median_speed_km_per_s": 2.7, "median_lifetime_ps": 3.9, "percent_of_heat_capacity_that_carries_half_the_heat": 1.1}, "frequency_below_which_heat_is_carried_cm-1": {"50%": 62, "90%": 209}, "percent_of_heat_by_frequency_cm-1": {"0 to 50": 34, "50 to 100": 37, "100 to 150": 12, "150 to 200": 6, "200 to 250": 5, "250 to 300": 2, "over 300": 4}, "percent_of_heat_by_branch": {"1": 23, "2": 23, "3": 17, "4": 3, "5": 3, "6": 3, "7 to 72": 29}, "modes_that_carry_the_most_heat": [{"branch": 2, "at": "q = (0, 0, 1/9)", "equivalent_wavevectors": 2, "frequency_cm-1": 27, "speed_km_per_s": 3.5, "lifetime_ps": 38, "percent_of_heat": 3.9}, {"branch": 3, "at": "q = (1/5, 0, 0)", "equivalent_wavevectors": 2, "frequency_cm-1": 51, "speed_km_per_s": 6.1, "lifetime_ps": 11, "percent_of_heat": 3.8}, {"branch": 1, "at": "q = (0, 1/7, 1/9)", "equivalent_wavevectors": 4, "frequency_cm-1": 29, "speed_km_per_s": 2.7, "lifetime_ps": 30, "percent_of_heat": 3.2}, {"branch": 1, "at": "q = (1/5, 1/7, 0)", "equivalent_wavevectors": 4, "frequency_cm-1": 33, "speed_km_per_s": 3.1, "lifetime_ps": 19, "percent_of_heat": 2.7}, {"branch": 1, "at": "q = (1/5, 0, 1/9)", "equivalent_wavevectors": 4, "frequency_cm-1": 30, "speed_km_per_s": 2.9, "lifetime_ps": 22, "percent_of_heat": 2.6}, {"branch": 3, "at": "q = (0, 0, 1/9)", "equivalent_wavevectors": 2, "frequency_cm-1": 37, "speed_km_per_s": 4.7, "lifetime_ps": 14, "percent_of_heat": 2.6}, {"branch": 2, "at": "q = (1/5, 0, 0)", "equivalent_wavevectors": 2, "frequency_cm-1": 28, "speed_km_per_s": 3.2, "lifetime_ps": 27, "percent_of_heat": 2.6}, {"branch": 3, "at": "q = (1/5, 0, 1/9)", "equivalent_wavevectors": 4, "frequency_cm-1": 65, "speed_km_per_s": 5.3, "lifetime_ps": 6.0, "percent_of_heat": 2.5}], "heat_capacity_weighted_anharmonic_linewidth_percent_of_frequency": 3.0, "cubic_forces_at_classical_thermal_displacements_percent_of_harmonic": 14, "four_phonon_percent_of_heat_carrying_phonons_scattering": 20, "tunnelling_percent_of_conductivity": 15}, "ground_state": {"method": "r²SCAN", "program": "dft", "energy_above_hull_meV_per_atom": 0, "magnetic_order": "antiferromagnetic"}, "notes_on_the_results": {"notes": ["The conductivity would be 27% higher without four-phonon scattering, and unchanged in the relaxation-time approximation.", "Our own correction for the longest sound waves, which phono3py's mesh samples poorly, gives 13% of the conductivity.", "Tunnelling isn't calculated again for the mean values without four-phonon scattering, with one isotope of each element and in grains, but is held at 0.38 W/(m K).", "By the fitted force constants, the lowest optical mode at Γ is 73 cm⁻¹, with 95% of its kinetic energy on Cu; and the lowest mode of the waves that double the cell, at q = (1/2, 0, 0), is 56 cm⁻¹, moving the atoms mostly along b, with 52% of its kinetic energy on Cu, 33% on O (18% on O3) and 15% on S.", "A separate calculation of its harmonic spectrum, by frozen waves, found no imaginary mode at its own wavevectors.", "The remaining notes are on the crystal's structure and ground state.", "Without a U, the gap in r²SCAN of a compound with moments on an open d shell can be several times too narrow."]}, "run_times": {"this_property": ["Drawing of randomly displaced supercells: 2 s on 4 vCPUs (Intel Xeon).", "r²SCAN single point, 62 runs (spin-polarised): from 19 s (72 atoms, 2×2×2 k-mesh) to 2.4 min (120 atoms, 2×2×2 k-mesh) on 16 vCPUs, summing to 49 min.", "PBEsol+U single point, 4 runs (24 atoms, spin-polarised): from 11 s (24 k-points, light settings) to 23 s (36 k-points) on 4 vCPUs (AMD EPYC), summing to 65 s.", "PBEsol+U single point (24 atoms, 144 k-points, spin-polarised): 16 s on 16 vCPUs (AMD EPYC).", "PBEsol+U search for the lowest filling of the orbitals, 2 runs (24 atoms, 12 k-points, spin-polarised, light settings): 14 to 36 s each on 4 vCPUs (AMD EPYC).", "PBEsol+U relaxation (24 atoms, 36 k-points, spin-polarised, 7 steps): 15 s on 16 vCPUs (AMD EPYC).", "PBEsol+U single point with band energies, 3 runs (24 atoms, 144 k-points, spin-polarised): from 21 s (bands at 10 k-points) to 24 s (bands at 37 k-points) on 16 vCPUs (AMD EPYC), summing to 69 s.", "PBEsol+U DFPT permittivity and Born charges with their ground state (24 atoms, 60 k-points, 240-point k-mesh for the field's response in a reduced basis, spin-polarised): 7.5 min on 16 vCPUs (Intel Xeon).", "phono3py and FourPhonon, phonon Boltzmann transport with three-phonon scattering and randomly sampled four-phonon processes, after a fit of force constants to given forces (24 atoms, 315 three-phonon q-points): 4.8 min on 16 vCPUs (AMD EPYC).", "Together these used 17 vCPU-hours."]}}